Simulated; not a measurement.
{"formula": "Y3BiO6", "space_group": "Cmc2_1", "property": "effective masses", "method": {"name": "r²SCAN without spin–orbit coupling or phonons, as the bare bands' conductivity masses, averaged over each edge's carriers at 300 K", "program": "The DFT code and BoltzTraP2 26.3.1", "known_error": "Without spin–orbit coupling, masses in compounds of Tl, Pb, Bi, Po or At can be far off, and in our tests on two lead chalcogenides were about four times the measured ones or more."}, "notes": ["A carrier's mass is the harmonic mean over directions.", "The distance to the next band is the least at one k-point, among the states within 0.1 eV of the edge.", "Spin–orbit coupling on its heavy atoms can change the masses markedly.", "The remaining notes are on the crystal's structure and ground state.", "With spin–orbit coupling a gap in r²SCAN is usually too narrow, so it needn't be nearer the real one than the gap without."], "values": {"electron_mass_mₑ": 1.1, "electron_masses_by_direction_mₑ": {"along a": 0.71, "along b": 1.1, "along c": 2.2}, "electron_density_of_states_mass_mₑ": 1.2, "effective_density_of_conduction_states_at_300_K_per_cm3": 3.3e+19, "conduction_bottom_at": "Γ", "distance_to_the_next_conduction_band_eV": 0.59, "hole_mass_mₑ": 1.8, "hole_masses_by_direction_mₑ": {"along c": 1.0, "along b": 2.6, "along a": 4.0}, "hole_density_of_states_mass_mₑ": 1.8, "effective_density_of_valence_states_at_300_K_per_cm3": 6e+19, "valence_top_at": "Γ", "distance_to_the_next_valence_band_eV": 0.72}, "structure": {"cell": {"a": 8.876, "b": 11.233, "c": 5.795}, "sites": [["Y", "4a", 0, 0.0999, 0], ["Y", "8b", 0.1956, 0.3942, 0.0501], ["Bi", "4a", 0, 0.3213, 0.5672], ["O", "4a", 0, 0.2788, 0.165], ["O", "4a", 0, 0.4783, 0.8132], ["O", "8b", 0.1629, 0.0196, 0.2705], ["O", "8b", 0.1678, 0.2321, 0.7713]], "relaxed_in": "r²SCAN", "starting_structure": "a calculated one from the Alexandria database"}, "ground_state": {"method": "r²SCAN", "program": "dft", "energy_above_hull_meV_per_atom": 96, "magnetic_order": "none"}, "notes_on_the_results": {"notes": ["The remaining notes are on the crystal's structure and ground state.", "Without spin–orbit coupling, a wide gap in r²SCAN of an oxide of Bi is typically within about 10% of the measured edge of absorption."]}, "run_times": {"this_property": ["r²SCAN single point with band energies, 5 runs (20 atoms, 36 k-points): from 14 s (bands at 42 k-points) to 42 s (bands at 320 k-points) on 16 vCPUs (AMD EPYC), summing to 2.5 min.", "BoltzTraP2, band interpolation and Boltzmann transport (20 atoms, 3 bands, 315 irreducible k-points): 4 s on 4 vCPUs (AMD EPYC).", "Together these used 41 vCPU-minutes."]}}